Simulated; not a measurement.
{"material": "amorphous AlLuO₃ on 4H-SiC", "family": "amorphous insulators on GaN and silicon carbide", "design": {"channel": "4H-SiC", "host": "Lu", "guest": "Al", "share": 0.5, "nitrogen": 0}, "what": "band alignment of amorphous AlLuO₃ on 4H-SiC(0001)", "method": "The line-up is the mean of 10 stacks in r²SCAN, and the insulator's edges are the median of 6 vibrating cells in dielectric-dependent PBE0. All were quenched with the learned potential PET-MAD. The channel's edges are HSE06's, with spin–orbit coupling. The code is our DFT code, but for the channel's lattice and spin–orbit shift and the permittivity, which are VASP's. The interfaces are abrupt, with no interlayer. A stack has a gap if r²SCAN gives it over 0.3 eV at its one k-point. The others are averaged in, and the barriers are unsound if they are the majority. The optical permittivity is from r²SCAN in VASP.", "check_against_measurements": {"summary": "Barriers for holes were compared with 18 photoemission values from three groups, mostly of simple oxides on GaN. A change of insulator within one group's values was 0.63 eV off, against 1.03 eV for predicting no change, but among the metal oxides alone it was hardly better than predicting no change. Barriers for electrons failed the same check (1.6 eV off, no better than no change), and oxynitrides, the interface's own dipole and the other properties are unchecked.", "properties": {"barrier for holes": {"bar": "missed, with an error in a change of 0.63 eV, where 0.5 was allowed and predicting no change gives 1.03", "least_change_taken_as_resolved": "0.65 eV"}}, "failed": {"barrier for electrons": "an error in a change of 1.63 eV, against a bar of 0.50 and 1.60 for predicting no change"}}, "known_limit": "Against 12 measured cases on GaN and SiC, ten of this method's conduction edges were within about 0.8 eV, as often high as low. MgO's was about 3 eV too low, and that of an oxide of Al and Ti 1.5 eV too high. So a change in the barrier for electrons between insulators was no better than predicting none.", "caveats": ["By our own rule, a cell is partly crystallised if its cations' strongest Bragg peak is over half a perfect crystal's. Glassy ones have 0.15 to 0.4 of it, and some lie between.", "The hybrid's gaps of these glasses can miss those of real films by about 2 eV either way. Silica's is 9.9 eV against a measured 8.9 (Afanas'ev and Stesmans, 2000), and MgO's barriers on GaN are 2.3 eV for holes and 0.1 for electrons, against a measured 1.2 and 2.8 (Supardan and colleagues, 2019)."], "against_photoemission": "This very pair wasn't compared. In the check's Al₂O₃ on 4H-SiC, the insulator's conduction edge over the channel's valence edge is 0.82 eV below one group's measured value, and the barrier for holes is 0.71 eV above one group's measured value. In the check's Al₂Hf₂O₇ on 4H-SiC, the insulator's conduction edge over the channel's valence edge is 0.24 eV below one group's measured value, and the barrier for holes is 1.01 eV above one group's measured value. This design may miss by another amount.", "percent_of_stacks_with_a_gap": 100.0, "channel_gap_ev": 3.137, "values": {"electron_barrier_ev": 0.771, "hole_barrier_ev": 2.489, "insulator_gap_ev": 6.397, "density_g_cm3": 6.543, "optical_permittivity": 3.216}, "standard_errors_of_sampling": {"electron_barrier_ev": 0.122, "hole_barrier_ev": 0.108, "insulator_gap_ev": 0.07, "density_g_cm3": 0.086, "optical_permittivity": 0.035}, "partly_crystallised_but_counted_with_the_rest": {"stacks": "0 of 10", "cells_of_the_glass": "0 of 6"}, "definitions": "The barrier for holes is the channel's valence edge less the insulator's, and that for electrons is the insulator's conduction edge less the channel's. By our own rule, the glass's valence edge passes over one filled level for every 20 anions, which in oxides usually puts it 0.2 to 0.7 eV under the highest, and with nitrogen can put it further. Its conduction edge passes over up to as many empty levels that are spread over fewer than ten atoms.", "run_times": ["r²SCAN and HSE06 on the channel's crystal in our DFT code (8 atoms): 8 s on 16 vCPUs (Intel Xeon).", "melt, quench and vibrations of the glass with PET-MAD, 6 runs (110 atoms): 2,992 to 3,443 s each on 4 vCPUs (AMD EPYC).", "r²SCAN relaxation of the glass in our DFT code, 6 runs (110 atoms): 153 to 963 s each on 16 vCPUs (AMD EPYC, Intel Xeon).", "levels of the glass in our DFT code, once with HSE06 and twice with dielectric-dependent PBE0, 6 runs (110 atoms): 305 to 1,086 s each on 16 vCPUs (AMD EPYC, Intel Xeon).", "melt and quench of the insulator on the channel with PET-MAD, 10 runs (285 atoms): 688 to 1,460 s each on 16 vCPUs (AMD EPYC, Intel Xeon).", "r²SCAN relaxation of the stack in our DFT code, 10 runs (381 atoms): 177 to 743 s each on 16 vCPUs (AMD EPYC, Intel Xeon)."]}